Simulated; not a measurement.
{"series": "Interstitials at the 90° Shockley partial (B core; double period) in BAs", "what_changes": "the defect", "about": "These values are gathered from the members' own records, and the series may have further members that aren't given here. A pair of members is compared in the methods that have both. The methods disagree on it if two put it in opposite orders, each by more than any stated margin, and it's otherwise too close to tell if one is within that margin. Signs are counted likewise. A percentage is null where the mean size is within the margin. Agreement between methods doesn't show that they're right.", "quantities": [{"quantity": "the binding energy at the best place found, with the Fermi level at mid-gap unless a note says otherwise, in eV (positive for attraction)", "methods_and_checks": ["Plane-wave PAW DFT, on periodic arrays of dislocations 1 to 4 nm apart. r²SCAN relaxed the structures, and the other methods are single points. This kind of calculation missed its small check against measurements. In Si, r²SCAN binds neutral O 44% and neutral B 90% more strongly than measured, and neutral Au 53% more weakly, though measurements average over sites. A weaker check of sites, mostly against images of nitride alloys, passed with 9 of 10: in eight cases in GaN, AlN and diamond (four from one experiment) r²SCAN puts the solute on the observed side of the core, as its size alone would, and in GaN it picks the dislocation that gathers more Al, but not the one that gathers more Mg. Binding energies in other hosts, and the charge levels, are unchecked."], "members": [{"member": "H", "note": "Its charge is +1 at the core and 0 in the perfect crystal. In r²SCAN the clean cell would itself take up charge at that Fermi level, so the neutral line isn't the true reference there. Its record lists other doubts.", "r²SCAN": 1.81, "HSE06": 1.93, "dielectric-dependent r²SCAN hybrid": 1.88}, {"member": "Li", "note": "Its charge is +1 at the core and +1 in the perfect crystal. In r²SCAN the clean cell would itself take up charge at that Fermi level, so the neutral line isn't the true reference there. Its record lists other doubts."}, {"member": "Be", "note": "Its charge is 0 at the core and +2 in the perfect crystal. In r²SCAN the clean cell would itself take up charge at that Fermi level, so the neutral line isn't the true reference there.", "r²SCAN": 3.57, "HSE06": 3.36, "dielectric-dependent r²SCAN hybrid": 3.64}, {"member": "O", "note": "In r²SCAN the clean cell would itself take up charge at that Fermi level, so the neutral line isn't the true reference there.", "r²SCAN": 2.34, "HSE06": 2.34, "dielectric-dependent r²SCAN hybrid": 2.38}, {"member": "F", "note": "Its charge is +1 at the core and 0 in the perfect crystal. In r²SCAN the clean cell would itself take up charge at that Fermi level, so the neutral line isn't the true reference there. Its record lists other doubts.", "r²SCAN": 2.45, "HSE06": 2.57, "dielectric-dependent r²SCAN hybrid": 2.56}, {"member": "Ni", "note": "In r²SCAN the clean cell would itself take up charge at that Fermi level, so the neutral line isn't the true reference there.", "r²SCAN": 1.38, "HSE06": 1.21, "dielectric-dependent r²SCAN hybrid": 1.34}, {"member": "Cu", "note": "Its charge is +1 at the core and +1 in the perfect crystal. In r²SCAN the clean cell would itself take up charge at that Fermi level, so the neutral line isn't the true reference there. Its record lists other doubts.", "r²SCAN": 1.79, "HSE06": 1.75, "dielectric-dependent r²SCAN hybrid": 1.8}, {"member": "Zn", "note": "Its charge is 0 at the core and +2 in the perfect crystal. In r²SCAN the clean cell would itself take up charge at that Fermi level, so the neutral line isn't the true reference there.", "r²SCAN": 4.32, "HSE06": 4.1, "dielectric-dependent r²SCAN hybrid": 4.38}]}]}